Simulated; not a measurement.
{"formula": "BaPtF6", "space_group": "R-3m", "property": "large polarons", "method": {"name": "r²SCAN, by Fröhlich's model and Feynman's solution of it, from the band masses, the Born charges and the vibrations at Γ", "program": "dft", "known_error": "In our tests on six simple semiconductors and halides, the electrons' coupling lay within 20% of the value that follows from measurements in five (listed by Devreese, arXiv:cond-mat/0004497) and was half of it in CuCl (whose measured phonon we took from memory), and holes, edges of d or f bands and compounds of Pb, Bi or Po weren't tested."}, "notes": ["Spin–orbit coupling is left out. Where an edge is made of the levels of Pt, other than s levels, it can change that carrier's mass severalfold, and the other values change with the mass.", "Masses are in electron masses, at the polar phonons' energy from each band edge, and α is the Fröhlich coupling. The model leaves out short-range forces, which can trap a carrier whatever its α.", "Here k is in the reciprocal vectors of the cell that is given.", "The remaining notes are on the crystal's structure and ground state.", "In our tests on compounds of Rh, Ir, Pd, Pt or Au with oxygen or a halogen, the gap in r²SCAN was typically 30 to 50% narrower than HSE06's, which may itself be too wide.", "With spin–orbit coupling a gap in r²SCAN is usually too narrow, so it needn't be nearer the real one than the gap without."], "caution": "Some of these results are doubtful; see the notes after them.", "structure": {"cell": {"a": 7.488, "c": 7.263}, "sites": [["Ba", "3a", 0, 0, 0], ["Pt", "3b", 0, 0, 0.5], ["F", "18h", 0.117, 0.883, 0.6671]], "relaxed_in": "r²SCAN", "starting_structure": "a calculated one from the Open Quantum Materials Database"}, "values": {"electron_frohlich_coupling": null, "electron_polaron_binding_meV": null, "electron_polaron_mass_m_e": null, "hole_frohlich_coupling": null, "hole_polaron_binding_meV": null, "hole_polaron_mass_m_e": null, "mean_longitudinal_polar_phonon_meV": null}, "ground_state": {"method": "r²SCAN", "program": "dft", "energy_above_hull_meV_per_atom": 5, "magnetic_order": "none"}, "notes_on_the_results": {"notes": ["A vibration at Γ is imaginary, at 52i cm⁻¹, so the crystal would distort. That vibration's kinetic energy is 100% F.", "ε∞ is 2.67. What follows is for the undistorted crystal, and leaves out any vibration that stays imaginary with the long wave's own field. By the others, 1/ε∞ − 1/ε₀, as a mean over directions, is 0.236. The longitudinal polar modes that screen most lie between 17 and 76 meV. One mean stands for them only roughly. Of all this, only ε∞ counts as a value.", "Electrons, at Γ: the conductivity mass is 2.1, and α uses ⟨√m⟩² = 2.5, over 2 bands. Summed over the polar modes, α is 8.62, and with a mean phonon of 29 meV the length √(ħ/2mω) is 7.3 Å. The polaron is bound by 310 meV, and its mass is 130. The bands' mixing, which is left out, would make the polaron heavier. By direction and band, the masses run from about 0.94 to 15 or more, so one mass stands for them only roughly. The polaron's binding and mass are unsure, since so strongly coupled a carrier may well trap itself and hop, which a large polaron's model doesn't describe. Another valley at a point near k = (0.46, 0.54, 0.06), 0.05 eV further from the gap, is left out. None of these numbers for the electrons counts as a value, since the crystal would distort.", "Holes, at the zone-boundary point k = (0.5, 0.5, 0): the conductivity mass is 6.6, and α uses ⟨√m⟩² = 7.2. Summed over the polar modes, α is 14.30, and with a mean phonon of 29 meV the length √(ħ/2mω) is 4.3 Å. The polaron is bound by 717 meV, and its mass is 7400. With the band's anisotropy, the coupling is taken to add to the polaron's mass as α = 16.17 would in a round band. By direction and band, the masses run from about 4.4 to 15 or more, so one mass stands for them only roughly. The polaron's binding and mass are unsure, since so strongly coupled a carrier may well trap itself and hop, which a large polaron's model doesn't describe. None of these numbers for the holes counts as a value, since the crystal would distort, and since in r²SCAN another valley at a point near k = (0.35, 0.28, 0.51), or a flat stretch of the band, lies within 0.05 eV of their edge, and the model leaves that out.", "The remaining notes are on the crystal's structure and ground state.", "The crystal lies 5 meV per atom above another structure of this formula, one from OQMD in space group R-3."]}, "run_times": {"this_property": ["r²SCAN DFPT Γ-point phonons, permittivity and Born charges with their ground state (8 atoms, 100 k-points, further k-points of its own for the field's response): 15 s on 16 vCPUs (AMD EPYC).", "r²SCAN single point with band energies, 8 runs (8 atoms, 100 k-points): from 5 s (bands at 6 k-points) to 12 s (bands at 105 k-points) on 4 vCPUs (AMD EPYC), summing to 56 s.", "Together these used 7.7 vCPU-minutes."]}}